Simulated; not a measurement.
{"formula": "Ag4AuZn", "space_group": "Amm2", "property": "Bader charges", "method": {"name": "r²SCAN, with Bader's analysis of the density", "program": "our DFT code", "known_error": "In our tests on over 100 crystals, our DFT code's and VASP's mean charges of an element differed by 0.01 e in the median, and by about 0.3 e at most, in perchlorates, where our DFT code's match a calculation with all the electrons."}, "notes": ["Sites are numbered by element in the order of the structure's list, and are given only where an element's atoms differ by 0.05 e or more.", "A Bader charge is not an oxidation state: in a salt it's usually smaller, and in an alloy it also counts how the atoms share the space.", "Our own script averages the atoms' charges, and gives any maximum of the density on a bond between two like atoms of a non-metal or metalloid to those atoms.", "Electrons between the atoms, as in an electride, count as an atom's unless the density has a maximum there.", "The values leave out spin–orbit coupling."], "values": {"mean_charges_e": {"Ag": 0.01, "Au": -0.3, "Zn": 0.28}, "charges_of_unlike_sites_e": {"Ag1": -0.04, "Ag2": 0.01, "Ag3": 0.05, "Ag4": 0.0}, "mean_basin_volumes_Å3": {"Ag": 16.9, "Au": 19.3, "Zn": 14.1}}, "structure": {"cell": {"a": 4.68, "b": 2.888, "c": 14.938}, "sites": [["Ag", "2a", 0, 0, 0], ["Ag", "2a", 0, 0, 0.3374], ["Ag", "2b", 0.5, 0, 0.1093], ["Ag", "2b", 0.5, 0, 0.7848], ["Au", "2a", 0, 0, 0.6696], ["Zn", "2b", 0.5, 0, 0.4463]], "relaxed_in": "r²SCAN", "starting_structure": "a calculated one from the Alexandria database"}, "ground_state": {"method": "r²SCAN", "program": "our DFT code", "energy_above_hull_meV_per_atom": 53, "magnetic_order": "none"}, "run_times": {"this_property": ["Our DFT code, r²SCAN single point with Bader charges (6 atoms, 972 k-points): 45 s on 4 vCPUs (Intel Xeon)."]}}